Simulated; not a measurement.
{"formula": "YScCo2Ge2", "space_group": "P-3m1", "property": "Bader charges", "method": {"name": "r²SCAN, with Bader's analysis of the density", "program": "our DFT code", "known_error": "In our tests on over 100 crystals, our DFT code's and VASP's mean charges of an element differed by 0.01 e in the median, and by about 0.3 e at most, in perchlorates, where our DFT code's match a calculation with all the electrons."}, "notes": ["A Bader charge is not an oxidation state: in a salt it's usually smaller, and in an alloy it also counts how the atoms share the space.", "Our own script averages the atoms' charges, and gives any maximum of the density on a bond between two like atoms of a non-metal or metalloid to those atoms.", "Electrons between the atoms, as in an electride, count as an atom's unless the density has a maximum there.", "The remaining notes are on the crystal's structure and ground state.", "r²SCAN puts the magnetic metals Cr, Fe and Co too low in energy beside many of their compounds, so one that has been made can seem unstable, most of all where that element is among its competing phases.", "r²SCAN can give a metal moments that are too large, or that the real one lacks, and can choose the wrong order."], "values": {"mean_charges_e": {"Y": 1.71, "Sc": 1.47, "Co": -0.51, "Ge": -1.08}, "mean_basin_volumes_Å3": {"Y": 16.2, "Sc": 9.9, "Co": 15.7, "Ge": 22.2}}, "structure": {"cell": {"a": 4.19, "c": 6.702}, "sites": [["Y", "1a", 0, 0, 0], ["Sc", "1b", 0, 0, 0.5], ["Co", "2d", "1/3", "2/3", 0.3428], ["Ge", "2d", "1/3", "2/3", 0.7234]], "relaxed_in": "r²SCAN", "starting_structure": "a calculated one from the Alexandria database"}, "ground_state": {"method": "r²SCAN", "program": "our DFT code", "energy_above_hull_meV_per_atom": 21, "magnetic_order": "ferromagnetic"}, "run_times": {"this_property": ["Our DFT code, r²SCAN single point with Bader charges (6 atoms, 1,152 k-points, spin-polarised): 57 s on 4 vCPUs (AMD EPYC)."]}}